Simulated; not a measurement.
{"formula": "La2Ga2Si", "space_group": "Cmcm", "property": "magnetic ground state among collinear orders", "method": {"name": "r²SCAN", "program": "dft", "known_error": "On metals with no moment on V to Ni or in an f shell in our tests, it told rightly whether a magnet has a net moment or is an antiferromagnet in 4 of 7, gave moments to 7 of 18 that have no magnetic order, and made weak magnets' moments several times too large. Its competing phases and elements may have used one too. Put on one zero, their energies agreed within 0.13 meV per atom in nine of ten, but about one magnetic run in fifty ended in another state."}, "notes": ["The moments are spins alone, and a site's is that within a sphere whose radius is about 0.4 of its atom's shortest bond.", "A label such as La2 counts that element's sites, in the structure's order.", "The polarisation is averaged over about 0.1 eV.", "r²SCAN can give a metal moments that are too large, or that the real one lacks, and can choose the wrong order."], "caution": "Some of these results are doubtful; see the notes after them.", "values": {"magnetic_order": "ferromagnetic", "kind_of_order_is_decided_in_this_method": false, "net_moment_μB_per_formula_unit": 0.51, "magnetisation_T": 0.048, "site_moments_μB": {"La2": 0.17}, "spin_polarisation_at_fermi_level_percent": 17, "list_of_orders": [{"order": "parallel spins", "energy_meV_per_magnetic_atom": 0}, {"order": "spins opposed in none of the La2–La2 pairs at 7.06 Å and all at 11.03 Å", "energy_meV_per_magnetic_atom": 0.7}, {"order": "spins opposed in all of the La2–La2 pairs at 7.06 Å (0.2 μB on only half of the La)", "energy_meV_per_magnetic_atom": 19.0}, {"order": "no moments", "energy_meV_per_magnetic_atom": 53}]}, "structure": {"cell": {"a": 4.163, "b": 26.423, "c": 4.482}, "sites": [["La", "4c", 0, 0.0732, 0.25], ["La", "4c", 0, 0.7043, 0.25], ["Ga", "4c", 0, 0.3828, 0.25], ["Ga", "4c", 0, 0.4773, 0.25], ["Si", "4c", 0, 0.8295, 0.25]], "relaxed_in": "r²SCAN", "starting_structure": "a calculated one from the Open Quantum Materials Database"}, "ground_state": {"method": "r²SCAN", "program": "dft", "energy_above_hull_meV_per_atom": 9}, "notes_on_the_results": {"notes": ["By their coarse meshes of k-points, the list's energies can be several meV off.", "The magnetic order is undecided, since the lowest states are too close to rank with confidence. One of them has opposed spins and no net moment, and the values are for another.", "This is the lowest state found from ten collinear starts. The list's distances and energies, per magnetic atom, are from rougher runs with fewer k-points, on the structure relaxed from parallel spins. With the two compared states relaxed and with the full k-points, the best other state lies 0.8 meV per magnetic atom higher. The atoms that count as magnetic here are half of the La."]}}